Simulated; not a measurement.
{"formula": "Sr6FeIr2O12", "space_group": "C2/m", "property": "surface energy and work function", "of": {"face": "(1 1 0)", "terminations": ["half a plane of O, with Sr at 0.28 Å, O at 0.60 Å and FeO at 0.87 Å beneath it as cut", "half a plane of O, with Sr at 0.22 Å, O at 0.58 Å, IrO at 0.87 Å, O at 1.14 Å, Sr at 1.47 Å, O at 1.72 Å, Sr at 1.97 Å, O at 2.30 Å and IrO at 2.58 Å beneath it as cut"]}, "method": {"name": "r²SCAN on a slab", "program": "dft", "known_error": "In our r²SCAN tests on four faces of Fe and Ni, work functions were 0.25 to 1.0 eV too low, and Fe's mean surface energy matched measurement; other magnets' are untested."}, "notes": ["The slab was started in the crystal's magnetic order, and no other was tried at the face.", "The surface stress is rough: in our test on one face of a metal, it went from 0.8 to 1.9 N/m with the mesh and the thickness.", "The moments are sizes, for each element's outermost atoms, however deep those lie. Each is within a sphere whose radius is about 0.4 of its atom's shortest bond, so a change in that bond at the face changes the value by that alone.", "The cut leaves half of one plane on each side, and a face that ends in a whole plane can have very different values.", "The cut breaks 25.1 Sr–O (2.65 to 2.86 Å), 2.7 Fe–O (1.98 Å) and 2.7 Ir–O (1.94 to 1.95 Å) bonds per nm², for the two new faces together.", "The slab's two sides differ, so its energy and stress are their means, and any pair of numbers is in the order of the terminations.", "The slab's atoms weren't shaken in DFT, so any distortion that orders the orbitals at the face may have been missed. In our tests with a U on six faces whose ions have a choice of orbitals, shaking lowered two surface energies, by 12 and 23%.", "The slab is bare and stoichiometric. A learned potential (PET-OMat) chose its cut and starting positions, from which r²SCAN relaxed it, with its middle held. A reconstruction may have been missed, and no other thickness was tried.", "The values leave out spin–orbit coupling.", "The remaining notes are on the crystal's structure and ground state.", "Without a U, r²SCAN can turn an insulating oxide or halide with moments into a metal.", "The magnetic orders were compared without spin–orbit coupling, which is strong on Ir, and can change which is lowest.", "r²SCAN can give a metal moments that are too large, or that the real one lacks, and can choose the wrong order."], "caution": "Some of these results are doubtful; see the notes after them.", "structure": {"cell": {"a": 16.596, "b": 5.525, "c": 6.891, "beta": 113.66}, "sites": [["Sr", "4i", 0.114, 0, 0.7078], ["Sr", "4i", 0.211, 0, 0.2919], ["Sr", "4i", 0.452, 0, 0.7115], ["Fe", "2a", 0, 0, 0], ["Ir", "4i", 0.3329, 0, 1], ["O", "4e", 0.25, 0.25, 0], ["O", "4i", 0.0538, 0, 0.3227], ["O", "4i", 0.281, 0, 0.6769], ["O", "4i", 0.3886, 0, 0.322], ["O", "8j", 0.0844, 0.2529, 0.0006]], "relaxed_in": "r²SCAN", "starting_structure": "a guess, made by putting other elements into another crystal's structure, and relaxing or resizing it with learned potentials", "slab": {"atoms": 84, "thickness_A": 10.4, "surface_cell": {"a": 8.75, "b": 13.22, "gamma": 105.3}}}, "values": {"mean_surface_energy_J_per_m2": 1.08, "work_function_eV": [3.35, 3.63], "mean_tensile_surface_stress_averaged_over_directions_N_per_m": 1.2, "outer_atoms_move_out_from_slab_middle_A": [{"O": -0.11}, {"O": 0.89}], "moment_within_spheres_of_topmost_atoms_μB": [{"Fe": {"least": 2.8, "greatest": 3.51}, "Ir": 0.74}, {"Fe": 3.77, "Ir": 0.31}], "their_moment_within_spheres_in_the_crystal_μB": [{"Fe": 3.8, "Ir": 0.73}, {"Fe": 3.8, "Ir": 0.73}]}, "ground_state": {"method": "r²SCAN", "program": "dft", "energy_above_hull_meV_per_atom": 0, "magnetic_order": "ferromagnetic", "kind_of_order_is_decided_in_this_method": false}, "notes_on_the_results": {"notes": ["Relaxing moves O atoms by up to 1.3 Å, so the values are of a face that has rearranged, and may no longer end as it was cut.", "In r²SCAN+U (U = 2.5 eV on Fe) the crystal is a metal. Here it's relaxed and cut without the U, which our slabs keep only for closed shells, or for magnets with a clear gap. The slab's d or f electrons may still have settled in other orbitals than the crystal's, which isn't checked directly.", "Another cut of this face gives 1.06 J/m², as the mean of its two sides.", "The remaining notes are on the crystal's structure and ground state.", "The magnetic order is undecided, since the lowest states are too close to rank with confidence.", "The ground state's Fermi level lies about 0.6 eV below a gap of about 0.5 eV, with 3 holes between them for every 21 atoms.", "Spin–orbit coupling takes the ground state's density of states at the Fermi level from 0.07 to 0.20 per eV per atom."]}, "run_times": {"this_property": ["The learned potential PET-OMat, first guess at the structure, which DFT may not use (21 atoms): 14 s on 4 vCPUs (AMD EPYC).", "The learned potential PET-OMat, screening and relaxations of candidate slabs, 4 runs: from 1.8 min (at most 161 atoms, 1 face) to 7.8 min (at most 96 atoms, 16 faces) on 16 vCPUs, summing to 16 min.", "r²SCAN relaxation in a fixed cell, 4 runs (spin-polarised, cell with vacuum): from 4.8 min (84 atoms, 21 k-points, 7 steps) to 17 min (42 atoms, 30 k-points, 10 steps) on 16 vCPUs (Intel Xeon), summing to 45 min.", "r²SCAN single point, 8 runs (spin-polarised): from 2.9 min (21 atoms, 728 k-points) to 16 min (84 atoms, 35 k-points, cell with vacuum) on 16 vCPUs, summing to 62 min.", "r²SCAN single point with band energies (42 atoms, 56 k-points, bands at 20 k-points, spin-polarised, cell with vacuum): 12 min on 16 vCPUs (Intel Xeon).", "Together these used 36 vCPU-hours.", "These runs were for 4 cuts of its faces together."]}}